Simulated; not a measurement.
{"series": "cyclo[C(CH2CH3)(Si)CHCHCHCH]* → (EtCp)* + Si* (EtCp is ethylcyclopentadienyl, C7H9), on the clean faces of conductors", "what_changes": "the face", "about": "These values are gathered from the members' own records, and the series may have further members that aren't given here. A pair of members is compared in the methods that have both. The methods disagree on it if two put it in opposite orders, each by more than any stated margin, and it's otherwise too close to tell if one is within that margin. Signs are counted likewise. A percentage is null where the mean size is within the margin. Agreement between methods doesn't show that they're right.", "quantities": [{"quantity": "the reaction's energy, in eV", "methods_and_checks": ["Plane-wave PAW DFT. rev-vdW-DF2 made the structures and vibrations, from starts that learned potentials proposed, and r²SCAN+rVV10, optB88-vdW and RPBE are single points on those structures. optB88-vdW is close kin to rev-vdW-DF2, so their agreement shows little, and RPBE has no dispersion, so it binds large fragments too weakly. A star marks what is adsorbed. Each fragment is alone in its cell on a clean face, where a film that grows is crowded and rough. Energies are electronic, with no zero-point energy unless they say so. Against 9 binding energies of H, O and small molecules on Ru, Rh and Ir, derived from measurements, the mean absolute error was 0.33 eV (29% of the mean size) in rev-vdW-DF2, 0.49 (43%) in r²SCAN+rVV10, 0.33 (29%) in optB88-vdW and 0.29 (25%) in RPBE. In rev-vdW-DF2, all of them were too strong. RPBE's error is mostly that of NH₃ and two alkanes, which it binds too weakly or not at all. In rev-vdW-DF2, 7 differences between them of over 0.2 eV (0.61 on average) were 25% off, and 100% had the right sign. So rev-vdW-DF2 missed our pass mark (0.2 eV and 25%, with differences under 50% off and 85% right in sign). Trends between faces are barely tested. No measured case had a halogen, a precursor or a large ligand, or was on Mo or a compound."], "members": [{"member": "CoSi₂(110)", "rev-vdW-DF2": 0.0, "r²SCAN+rVV10": -0.1, "optB88-vdW": -0.02, "RPBE": 0.22}, {"member": "CoSi₂(111)", "rev-vdW-DF2": 0.03, "r²SCAN+rVV10": 0.0, "optB88-vdW": 0.13, "RPBE": 0.47}, {"member": "CsCl-type RuSi(110)", "rev-vdW-DF2": 0.14, "r²SCAN+rVV10": 0.19, "optB88-vdW": 0.11, "RPBE": 0.29}, {"member": "IrSi(011)", "rev-vdW-DF2": -0.11, "r²SCAN+rVV10": -0.22, "optB88-vdW": -0.07, "RPBE": -0.13}, {"member": "NiSi(010)", "rev-vdW-DF2": -0.48, "r²SCAN+rVV10": -0.53, "optB88-vdW": -0.44, "RPBE": -0.47}, {"member": "NiSi(111)", "rev-vdW-DF2": -0.78, "r²SCAN+rVV10": -0.91}, {"member": "NiSi₂(111)", "rev-vdW-DF2": -0.29, "r²SCAN+rVV10": -0.18, "optB88-vdW": -0.36, "RPBE": -0.55}, {"member": "δ-Ni₂Si(100)", "note": "Si* moves an atom of the slab by 0.76 Å, so it doesn't simply lie on the face as that was cut.", "rev-vdW-DF2": 0.09, "r²SCAN+rVV10": 0.25, "optB88-vdW": 0.0, "RPBE": 0.0}]}, {"quantity": "the barrier, as the rise from the reactants to the highest of them, the top and the products, in eV", "methods_and_checks": ["Plane-wave PAW DFT. rev-vdW-DF2 made the structures and vibrations, from starts that learned potentials proposed, and r²SCAN+rVV10, optB88-vdW and RPBE are single points on those structures. optB88-vdW is close kin to rev-vdW-DF2, so their agreement shows little, and RPBE has no dispersion, so it binds large fragments too weakly. A star marks what is adsorbed. Each fragment is alone in its cell on a clean face, where a film that grows is crowded and rough. Energies are electronic, with no zero-point energy unless they say so. Against 15 barriers of small molecules on Ru, Rh, Ir and NiAl, derived from measurements (three are those of functionals that match molecular beams, one of them RPBE), the mean absolute error was 0.41 eV (46% of the mean size) in rev-vdW-DF2, 0.50 (55%) in r²SCAN+rVV10, 0.35 (39%) in optB88-vdW and 0.16 (18%) in RPBE. On average rev-vdW-DF2 put the 7 from the gas 0.56 eV (77%) too low, the 5 splittings on the surface 0.29 eV (31%) too low and the 3 recombinations 0.28 eV (22%) too high. In rev-vdW-DF2, 29 differences between them of over 0.2 eV (0.87 on average) were 58% off, and 86% had the right sign. So rev-vdW-DF2 missed our pass mark (0.2 eV and 25%, with differences under 50% off and 85% right in sign). RPBE met it. Trends between faces are barely tested. No measured case had a halogen, a precursor or a large ligand, or was on Mo or a silicide."], "members": [{"member": "CoSi₂(110)", "rev-vdW-DF2": 0.65, "r²SCAN+rVV10": 0.8, "optB88-vdW": 0.62, "RPBE": 0.78}, {"member": "CoSi₂(111)", "r²SCAN+rVV10": 0.89, "RPBE": 0.97}, {"member": "CsCl-type RuSi(110)", "rev-vdW-DF2": 0.62, "r²SCAN+rVV10": 0.69, "optB88-vdW": 0.54, "RPBE": 0.52}, {"member": "IrSi(011)", "rev-vdW-DF2": 0.47, "r²SCAN+rVV10": 0.47, "optB88-vdW": 0.61, "RPBE": 0.61}, {"member": "NiSi(010)", "rev-vdW-DF2": 0.53, "r²SCAN+rVV10": 0.66, "optB88-vdW": 0.51, "RPBE": 0.44}, {"member": "NiSi(111)", "rev-vdW-DF2": 0.33, "r²SCAN+rVV10": 0.4, "optB88-vdW": 0.36, "RPBE": 0.13}, {"member": "NiSi₂(111)", "rev-vdW-DF2": 0.85, "r²SCAN+rVV10": 1.02, "optB88-vdW": 0.86, "RPBE": 0.72}, {"member": "δ-Ni₂Si(100)", "note": "Si* moves an atom of the slab by 0.76 Å, so it doesn't simply lie on the face as that was cut.", "rev-vdW-DF2": 0.72, "r²SCAN+rVV10": 0.83, "optB88-vdW": 0.69, "RPBE": 0.62}]}]}